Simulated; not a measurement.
{"formula": "Cu1.5Ag0.5O", "space_group": "Pn-3m", "property": "random alloy", "of": {"alloy": "(Cu1-xAgx)2O", "x": 0.25}, "method": {"name": "r²SCAN on a special quasirandom cell of 120 atoms, at 0 K and without the entropy of mixing; the gap is HSE06's without spin–orbit coupling, self-consistent on one k-point, plus what a dense mesh adds in the end members, and with degenerate band edges averaged", "program": "The DFT code, and icet 4.0 for the arrangement", "known_error": "In our tests on 80 compounds of Cu or Ag, HSE06 missed the measured gap by 0.35 eV on average, and was usually too narrow; in 15 alloys, mostly of tetrahedral semiconductors, its bowing was 0.2 eV off on average."}, "notes": ["The distances are means over each shared site's 2 nearest atoms.", "The formation energy is relative to fcc Ag, fcc Cu and O₂ molecules.", "r²SCAN binds monovalent Cu in oxides too weakly against divalent Cu and the metal, by about 0.1 eV for each Cu atom in our test against measurement. So it makes Cu₂O unstable against CuO and Cu, though the real one is stable."], "values": {"band_gap_eV": 1.65, "band_gap_with_spin_orbit_eV": 1.55, "gap_type": "direct", "valence_top_at": "Γ", "conduction_bottom_at": "Γ", "bowing_at_this_x_eV": 0.86, "end_members_gaps_in_this_structure_eV": {"Cu2O": 2.03, "Ag2O": 1.14}, "mixing_energy_meV_per_atom": -8.3, "interaction_parameter_eV_per_shared_site": -0.067, "formation_energy_eV_per_atom": -0.411, "density_g_per_cm3": 6.56, "volume_Å3_per_atom": 13.95, "volume_above_vegards_law_percent": 0.2, "mean_nearest_neighbour_distances_Å": {"Cu–O": 1.83, "Ag–O": 2.12}}, "structure": {"origin_choice": 2, "cell": {"a": 4.377}, "sites": [[{"Cu": 0.75, "Ag": 0.25}, "4b", 0, 0, 0], ["O", "2a", 0.25, 0.25, 0.25]], "relaxed_in": "r²SCAN", "starting_structure": "one between the relaxed Cu2O and Ag2O, both begun in the structure of Cu2O, which is a measured one from the Crystallography Open Database"}, "ground_state": {"method": "r²SCAN", "program": "dft", "energy_above_hull_meV_per_atom": 103}, "notes_on_the_results": {"notes": ["The gap with spin–orbit coupling is HSE06's, less the 0.10 eV that the coupling takes from r²SCAN's gap in this cell.", "By a learned potential, Ag2O would distort in this structure and gain 3 meV per atom. Its energy and volume leave that out, while the alloy's cell was free to distort, so the mixing energy may be too low, and the departure from Vegard's law may be the distortion's.", "Among measured and predicted phases the hull is of CuO (C2/c), Ag and Cu, and lies 111 meV per atom below the end members in this structure, from which the mixing energy is taken.", "The structure is the supercell's average, in Cu2O's symmetry, and the atoms lie up to 0.56 Å from its sites. A learned potential took the relaxation's first steps, and DFT finished it.", "Another structure of this formula, one from OQMD in space group R-3m, lies 27 meV per atom below the crystal. That structure has a formation energy of −0.437 eV per atom and 14.1 Å³ per atom, and is listed with 6 atoms in its primitive cell. On its own mesh of k-points, that structure's gap is 0.9 eV in r²SCAN (a full calculation, which looks between those k-points, may find it up to 1 eV narrower, or closed)."]}, "run_times": {"this_property": ["r²SCAN single point, 10 runs (6 atoms): from 3 s (432 k-points) to 7 s (160 k-points) on 4 vCPUs (AMD EPYC), summing to 45 s.", "r²SCAN relaxation, 2 runs (6 atoms, 256 k-points, 5 steps): 7 s each on 4 vCPUs (AMD EPYC).", "r²SCAN relaxation (120 atoms, 2×2×2 k-mesh, 4 steps): 2.9 min on 16 vCPUs (AMD EPYC).", "r²SCAN single point with band energies, 6 runs (6 atoms): from 4 s (256 k-points, bands at 3 k-points) to 8 s (250 k-points, bands at 78 k-points) on 4 vCPUs (AMD EPYC), summing to 33 s.", "r²SCAN single point with band energies (120 atoms, 1 k-point, bands at 1 k-point): 32 s on 16 vCPUs (AMD EPYC).", "The learned potential PET-MAD, first guess at the structure, which DFT may not use (6 atoms): 11 s on 4 vCPUs (AMD EPYC).", "The learned potential PET-MAD, relaxations of the shaken end members, with the choice of their supercell (120 atoms): 4.0 min on 4 vCPUs (AMD EPYC).", "HSE06 single point with band energies, 4 runs (6 atoms, bands at 1 k-point): from 10 s (20 k-points) to 16 s (256 k-points) on 16 vCPUs (AMD EPYC), summing to 54 s.", "icet and the learned potential PET-MAD, search for a special quasirandom structure, and its relaxation to start DFT from (120 atoms): 2.4 min on 4 vCPUs (AMD EPYC).", "r²SCAN+SOC single point with band energies, 2 runs (6 atoms, 20 k-points, bands at 1 k-point): 8 s each on 4 vCPUs (AMD EPYC).", "r²SCAN+SOC single point with band energies (120 atoms, 1 k-point, bands at 1 k-point): 2.6 min on 16 vCPUs (AMD EPYC).", "HSE06 single point with unfolded bands (120 atoms, 1 k-point, bands at 1 k-point): 22 min on 32 vCPUs (AMD EPYC).", "Together these used 14 vCPU-hours.", "Its runs, timed or not, include those on its pure end members."]}}